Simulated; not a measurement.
{"step": "Ti(CH3)I3* → TiI3* + CH3*", "face": "Al₃Ti(110)", "about": "Part of a network of reactions for the thermal atomic layer deposition of Al3Ti on itself. The slab was cut from the crystal at rev-vdW-DF2's lattice (a = 3.833, c = 8.610 Å), and is 8.1 Å thick, with its lowest 57% of atoms held and Al outermost. In rev-vdW-DF2 it had the lowest surface energy of 23 endings of 9 low-index faces that aren't polar, each in its smallest cell, at chemical potentials midway between those of the film's equilibria with its two neighbouring solids. In rev-vdW-DF2's tests of this slab with Cl, CO and an adatom, a finer k-mesh than the energies' moved an energy of adsorption by up to 0.03 eV (1.9%), a wider cell (where the site was the same) by 0.007 eV (0.5%), and more held layers by 0.07 eV (4.5%), where the percentages are of those energies' mean size.", "method": "Plane-wave PAW DFT in our DFT code. rev-vdW-DF2 made the structures and vibrations, from starts that learned potentials proposed, and r²SCAN+rVV10, optB88-vdW and RPBE are single points on those structures. optB88-vdW is close kin to rev-vdW-DF2, so their agreement shows little, and RPBE has no dispersion, so it binds large fragments too weakly. A star marks what is adsorbed. Each fragment is alone in its cell on a clean face, where a film that grows is crowded and rough. Energies are electronic, with no zero-point energy unless they say so. The slab is Al66Ti18, with its lowest 48 atoms held, in a cell of 1.40 nm² by 25 Å, with a dipole correction. Its k-mesh is 2×2 shifted for structures and 3×3 shifted for energies, which are extrapolated from a Gaussian smearing of 0.2 eV. Each energy had a search for lower electronic states. rev-vdW-DF2's also tested for a magnet, and the other methods have spin only where it found one. Wavenumbers are with the slab held still, so by the reduced mass the stretch of a bond to one of its atoms is too low, by up to about half where that atom is much the lighter. Reactants and products are each at their lowest found, and apart, from runs that aren't among those timed here. Atoms count as bonded within 1.22 times the sum of their covalent radii plus 0.1 Å, and hollows of different stacking aren't told apart.", "search": "The learned potential PET-MAD began 18 scans and 40 guesses with the bonds half made, and refined the lowest, which it also tried at 24 other places. Another learned potential climbed from 32 copies of the lowest tops. DFT tried 4 of the lowest paths, and a lower one may exist. Moves between sites and conformers are taken to be faster than the step. One calculator jumped between all these structures, which is the likely cause of any warning on its trajectory's energy.", "known_errors": ["Against 15 barriers of small molecules on Ru, Rh, Ir and NiAl, derived from measurements (three are those of functionals that match molecular beams, one of them RPBE), the mean absolute error was 0.41 eV (46% of the mean size) in rev-vdW-DF2, 0.50 (55%) in r²SCAN+rVV10, 0.35 (39%) in optB88-vdW and 0.16 (18%) in RPBE. On average rev-vdW-DF2 put the 7 from the gas 0.56 eV (77%) too low, the 5 splittings on the surface 0.29 eV (31%) too low and the 3 recombinations 0.28 eV (22%) too high. In rev-vdW-DF2, 29 differences between them of over 0.2 eV (0.87 on average) were 58% off, and 86% had the right sign. So rev-vdW-DF2 missed our pass mark (0.2 eV and 25%, with differences under 50% off and 85% right in sign). RPBE met it. Trends between faces are barely tested. No measured case had a halogen, a precursor or a large ligand, or was on Mo or a silicide.", "In all 26 whole reactions that were checked against tabulated enthalpies (of metal halides, carbonyls and RuO₄), all four methods put the way from the gaseous precursor to the film too far uphill, by a mean 1.6 to 1.9 eV a molecule (47% to 57% of the mean size). Their spread doesn't show this error, and how it's shared among the steps is unknown.", "A random 162 steps were searched again on PET-MAD alone, about three times as hard and from another seed. In rev-vdW-DF2 its top was over 0.1 eV lower (about 14% of a typical barrier) in 24, and that much higher in 11. Only 10 of the lower ones were converged saddles that lead to the products, and those were at most 0.5 eV lower.", "As a test of the program alone, VASP made r²SCAN+rVV10 single points on the same structures for 1099 steps of smaller fragments without spin. Its barriers differed from our DFT code's by a mean 0.004 eV (0.6% of their mean size), and by at most 0.03."], "outcome": "The top is a saddle that was converged on DFT's forces, with a negative curvature along its mode. DFT relaxations from its two sides gave the structures before and after it. Those could stop at 0.05 eV/Å, so either may be a shelf and no true minimum.", "top_above_the_reactants_eV": {"rev-vdW-DF2": 0.39, "r²SCAN+rVV10": 0.35, "optB88-vdW": 0.37, "RPBE": 0.3, "range": "0.09 eV, 26% of their mean size (0.04 eV without RPBE)"}, "reaction_energy_eV": {"rev-vdW-DF2": 0.1, "r²SCAN+rVV10": 0.17, "optB88-vdW": 0.08, "RPBE": -0.11, "range": "0.28 eV, 243% of their mean size (0.09 eV without RPBE)", "signs": "differ, but only by RPBE's"}, "rates": {"about": "By transition-state theory, at kT/h over the highest in free energy of the top and the two sides, with no tunnelling, diffusion or count of equivalent paths. Where two fragments meet, a constant is per site, and is to be multiplied by both coverages. The adsorbate's atoms vibrate harmonically on a rigid slab, with imaginary modes and those under 50 cm⁻¹ raised to that, which understates the entropy of what is loosely bound.", "°C": [200, 300, 400], "forward": {"rev-vdW-DF2_zero_point_change_to_the_top_eV": -0.04, "rev-vdW-DF2_prefactor_over_the_top_at_300_°C_per_s": "2.5e+13", "log10_rate_constant_per_s": {"rev-vdW-DF2": [9.6, 10.3, 10.8], "r²SCAN+rVV10": [10.0, 10.6, 11.1], "optB88-vdW": [9.8, 10.5, 11.0], "RPBE": [10.6, 11.1, 11.5], "range": [1.0, 0.8, 0.7], "range_without_RPBE": [0.4, 0.3, 0.3]}}, "backward": {"rev-vdW-DF2_zero_point_change_to_the_top_eV": -0.02, "rev-vdW-DF2_prefactor_over_the_top_at_300_°C_per_s": "4.4e+11", "log10_rate_constant_per_s": {"rev-vdW-DF2": [8.7, 9.2, 9.6], "r²SCAN+rVV10": [9.8, 10.1, 10.3], "optB88-vdW": [8.7, 9.2, 9.6], "RPBE": [7.4, 8.2, 8.7], "range": [2.4, 1.9, 1.6], "range_without_RPBE": [1.1, 0.9, 0.7]}}}, "in_rev-vdW-DF2": {"apart": {"Ti(CH3)I3*": "Ti to 4 Al and 1 Ti; C to 1 Al; I to 1 Al (×3)", "TiI3*": "Ti to 4 Al and 1 Ti; I to 1 Al (×2); I to 2 Al", "CH3*": "C to 1 Al"}, "along_the_path": {"before": {"eV_against_the_top_on_the_structures_mesh": -0.41, "parting_Ti1–C2_Å": 2.35, "bonded": "Ti to 4 Al and 1 Ti; C to 1 Al; I to 1 Al (×3)"}, "top": {"eV_against_the_top_on_the_structures_mesh": 0.0, "parting_Ti1–C2_Å": 3.88, "bonded": "Ti to 4 Al and 1 Ti; C to 1 Al; I to 1 Al (×3)"}, "after": {"eV_against_the_top_on_the_structures_mesh": -0.34, "parting_Ti1–C2_Å": 4.86, "bonded": "Ti to 4 Al and 1 Ti; C to 1 Al; I to 1 Al (×2); I to 2 Al"}}, "at_the_top": {"bonds_to_the_slab_Å": {"Ti1–Ti(s)": [2.69], "Ti1–Al(s)": [2.78, 2.92, 2.96, 3.08], "C2–Al(s)": [2.08], "I6–Al(s)": [2.85], "I7–Al(s)": [2.92], "I8–Al(s)": [2.79]}, "own_bonds_Å": {"C2–H3": 1.1, "C2–H4": 1.1, "C2–H5": 1.11, "Ti1–I6": 2.84, "Ti1–I7": 2.71, "Ti1–I8": 2.83}, "bader_charge_e": -1.52, "bader_charges_e": {"Ti1": 1.03, "C2": -0.77, "H3": 0.04, "H4": 0.01, "H5": -0.03, "I6": -0.6, "I7": -0.57, "I8": -0.63}, "work_function_eV": {"clean": 4.3, "with_it": 4.48}, "d_band_centre_of_the_bonded_atoms_when_clean_eV": 1.23, "moment_of_the_cell_μB": 0.84, "largest_move_of_a_slab_atom_Å": 0.15, "wavenumbers_cm-1": "10i 19 35 46 54 67 75 83 92 94 104 124 183 199 225 395 495 630 1160 1359 1382 2854 2929 2991", "structure_Å": "Ti1 0.00 0.00 1.43; C2 -2.74 -2.71 1.86; H3 -2.01 -2.49 2.66; H4 -2.98 -3.79 1.91; H5 -3.65 -2.14 2.15; I6 1.96 1.63 2.68; I7 -2.13 1.03 2.76; I8 0.99 -2.22 2.86; Ti(s) -0.29 -0.14 -1.24; Al(s) 1.08 2.14 0.02; Al(s) -1.69 -2.23 0.14; Al(s) -1.66 2.04 0.06; Al(s) 1.08 -2.35 0.08"}}, "doubts": ["Some of these results are doubtful; see the notes after them."], "notes_on_the_results": {"doubts": ["Ti(CH3)I3* has a moment in r²SCAN+rVV10 that differs from rev-vdW-DF2's by over 2 μB, so that energy may include the slab's own magnetism.", "The top has a moment in r²SCAN+rVV10 that differs from rev-vdW-DF2's by over 2 μB, so that energy may include the slab's own magnetism."]}, "run_times": ["a search for a fragment's poses with the learned potential PET-MAD (92 atoms): 506 s on 16 vCPUs (AMD EPYC).", "a search for a step's saddles with the learned potential PET-MAD (92 atoms): 906 s on 16 vCPUs (AMD EPYC).", "rev-vdW-DF2 search for a saddle and its ends in our DFT code, with the learned potential PET-MAD choosing the steps, 2 runs (92 atoms): 738 to 1,219 s each on 16 vCPUs (AMD EPYC, Intel Xeon).", "rev-vdW-DF2 relaxation of a slab in our DFT code (84 atoms): 22 s on 16 vCPUs (AMD EPYC).", "rev-vdW-DF2 single point on a slab in our DFT code, with a search for lower electronic states, 3 runs (84 to 92 atoms): 16 to 487 s each on 16 vCPUs (AMD EPYC, Intel Xeon).", "r²SCAN+rVV10 single point on a slab in our DFT code, with a search for lower electronic states, 2 runs (84 to 92 atoms): 87 to 944 s each on 16 vCPUs (AMD EPYC).", "optB88-vdW single point on a slab in our DFT code, with a search for lower electronic states, 2 runs (84 to 92 atoms): 23 to 182 s each on 16 vCPUs (AMD EPYC).", "RPBE single point on a slab in our DFT code, with a search for lower electronic states, 2 runs (84 to 92 atoms): 21 to 104 s each on 16 vCPUs (AMD EPYC).", "searches for saddles and their ends with a learned potential, and not DFT (92 atoms): 46 s on one shared H100.", "rev-vdW-DF2 force constants of an adsorbate by finite differences in our DFT code, 2 runs (92 atoms): 375 to 688 s each on 16 vCPUs (AMD EPYC, Intel Xeon)."]}